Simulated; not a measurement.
{"series": "N(CH3)2* → CH3NCH2* + H* on NbSi₂(10-12)", "what_changes": "the layer that covers the face", "about": "These values are gathered from the members' own records, and the series may have further members that aren't given here. A pair of members is compared in the methods that have both. The methods disagree on it if two put it in opposite orders, each by more than any stated margin, and it's otherwise too close to tell if one is within that margin. Signs are counted likewise. A percentage is null where the mean size is within the margin. Agreement between methods doesn't show that they're right.", "quantities": [{"quantity": "the top above the reactants, in eV", "methods_and_checks": ["Plane-wave PAW DFT. rev-vdW-DF2 made the structures and vibrations, from starts that learned potentials proposed, and r²SCAN+rVV10, optB88-vdW and RPBE are single points on those structures. optB88-vdW is close kin to rev-vdW-DF2, so their agreement shows little. RPBE has no dispersion, so it binds large fragments too weakly, to the slab and to each other. A star marks what is adsorbed. Energies are electronic, with no zero-point energy unless they say so. PET-MAD ran with D3 dispersion. A covered cell keeps its whole layer, and no barrier to getting through that is counted. Against 15 barriers of small molecules on Ru, Rh, Ir and NiAl, derived from measurements (three are those of functionals that match molecular beams, one of them RPBE), the mean absolute error was 0.41 eV (46% of the mean size) in rev-vdW-DF2, 0.50 (55%) in r²SCAN+rVV10, 0.35 (39%) in optB88-vdW and 0.16 (18%) in RPBE. On average rev-vdW-DF2 put the 7 from the gas 0.56 eV (77%) too low, the 5 splittings on the surface 0.29 eV (31%) too low and the 3 recombinations 0.28 eV (22%) too high. In rev-vdW-DF2, 29 differences between them of over 0.2 eV (0.87 on average) were 58% off, and 86% had the right sign. So rev-vdW-DF2 missed our pass mark (0.2 eV and 25%, with differences under 50% off and 85% right in sign). RPBE met it. Trends between faces are barely tested. No measured case had a halogen, a precursor or a large ligand, or was on Mo or a silicide. That check is of clean faces. Among spectators only two values were checked, water's binding among O on Ru and CO's barrier to burning among O on Rh (with 0.44 of a layer, against the measured 0.5), and the mean absolute error was 0.18 eV (20% of the mean size) in rev-vdW-DF2, 0.33 (37%) in r²SCAN+rVV10, 0.18 (21%) in optB88-vdW and 0.27 (30%) in RPBE. These are too few for a pass."], "members": [{"member": "none", "rev-vdW-DF2": 1.36, "r²SCAN+rVV10": 1.52, "optB88-vdW": 1.45, "RPBE": 1.46}, {"member": "C*, 9 in the cell, or 5.9 a nm²", "note": "Its own record lists doubts. ", "r²SCAN+rVV10": 1.54, "optB88-vdW": 1.35, "RPBE": 1.49}, {"member": "N*, 9 in the cell, or 5.9 a nm²", "note": "Its own record lists doubts. ", "rev-vdW-DF2": 1.33, "r²SCAN+rVV10": 1.47, "optB88-vdW": 1.25, "RPBE": 1.11}, {"member": "Si*, 21 in the cell, or 13.7 a nm²", "note": "Its own record lists doubts. ", "rev-vdW-DF2": 1.22, "r²SCAN+rVV10": 1.27, "optB88-vdW": 1.16, "RPBE": 1.32}]}]}